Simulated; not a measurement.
{"material": "Al(001) on TaSi₂(10−11) (C40 structure)", "family": "metal films on silicides and a germanide", "design": {"metal": "Al(001)", "substrate": "TaSi2(10-11)"}, "interface": "Al(001) on TaSi₂(10−11) (C40 structure)", "metal_structure": "fcc", "model": "A clean film on a clean face, at 0 K. It is strained to a common cell with at least six of its atoms to a layer, and never to a smaller one or a multiple of that, even where the two lattices match, so it usually meets the face at many different sites. The work of adhesion is the work to part them, or twice the metal's surface energy if that is less. The contact angle follows from it by the Young–Dupré equation.", "method": "r²SCAN+rVV10 with PAW at 450 eV, in the DFT code. The learned potential PET-MAD searched for the face's reconstruction and the film's placing, and DFT relaxed the lowest that it found, with the ceramic's lower half held and the film's outer layers rigid. There is no dipole correction. Each material's crystal and surface energy, and an insulator's band edges, were calculated once beforehand, and aren't among this design's timed runs.", "check_against_measurements": {"summary": "No measurement of wetting was found for these crystals, so the values are unchecked. On insulating oxides and halides, the same method's changes were 0.73 J/m² off, against 0.84 for predicting none.", "properties": {}}, "caution": "Some of these results are doubtful; see the notes after them.", "work_of_adhesion_J_per_m2": 2.39, "work_to_part_J_per_m2": 2.58, "work_to_part_before_sides_relax_J_per_m2": 3.1, "work_to_part_by_PET_MAD_J_per_m2": 2.37, "given_back_as_sides_relax_J_per_m2": {"film": 0.42, "ceramic": 0.1}, "contact_angle_degrees": 0, "metal_surface_energy_J_per_m2": 1.2, "ceramic_surface_energy_mean_of_both_faces_J_per_m2": 2.44, "first_layer_above_highest_ceramic_atom_angstrom": 1.44, "first_layer_to_nearest_ceramic_atom": {"Al–Si": {"least_angstrom": 2.41, "mean_angstrom": 2.68, "film_atoms": 18, "film_atoms_near_the_least": 11, "near_means_within_angstrom": 0.35}, "Al–Ta": {"least_angstrom": 2.65, "mean_angstrom": 2.83, "film_atoms": 18, "film_atoms_near_the_least": 17, "near_means_within_angstrom": 0.35}}, "in_the_top_angstrom_of_a_cell_of_the_bare_face": "2 Si and 1 Ta", "area_angstrom2": 147.7, "film_principal_strains": [0.0287, 0.0024], "angle_as_laid_between_film_shortest_in_plane_bond_and_face_shortest_repeat_degrees": 27.2, "k_mesh": [3, 2, 1], "crystals": ["TaSi₂ is indexed in P6422, with a = 4.767 Å, c = 6.556 Å, as DFT relaxed it. It started from the Crystallography Open Database's entry 1532207, which PET-MAD relaxed first."], "structure_relaxed_by_PET_MAD": {"cell_angstrom": [[-6.704, -4.556, 0.0], [12.31, -13.668, 0.0], [0.0, 0.0, 28.567]], "elements": ["Si", "Si", "Si", "Si", "Si", "Si", "Si", "Si", "Si", "Si", "Si", "Si", "Si", "Si", "Si", "Si", "Ta", "Ta", "Ta", "Ta", "Ta", "Ta", "Ta", "Ta", "Ta", "Ta", "Ta", "Ta", "Si", "Si", "Si", "Si", "Si", "Si", "Si", "Si", "Si", "Si", "Si", "Si", "Si", "Si", "Si", "Si", "Si", "Si", "Si", "Si", "Si", "Si", "Si", "Si", "Ta", "Ta", "Ta", "Ta", "Ta", "Ta", "Ta", "Ta", "Ta", "Ta", "Ta", "Ta", "Si", "Si", "Si", "Si", "Si", "Si", "Si", "Si", "Si", "Si", "Si", "Si", "Si", "Si", "Si", "Si", "Si", "Si", "Si", "Si", "Si", "Si", "Si", "Si", "Ta", "Ta", "Ta", "Ta", "Ta", "Ta", "Ta", "Ta", "Ta", "Ta", "Ta", "Ta", "Si", "Si", "Si", "Si", "Si", "Si", "Si", "Si", "Al", "Al", "Al", "Al", "Al", "Al", "Al", "Al", "Al", "Al", "Al", "Al", "Al", "Al", "Al", "Al", "Al", "Al", "Al", "Al", "Al", "Al", "Al", "Al", "Al", "Al", "Al", "Al", "Al", "Al", "Al", "Al", "Al", "Al", "Al", "Al", "Al", "Al", "Al", "Al", "Al", "Al", "Al", "Al", "Al", "Al", "Al", "Al", "Al", "Al", "Al", "Al", "Al", "Al", "Al", "Al", "Al", "Al", "Al", "Al", "Al", "Al", "Al", "Al", "Al", "Al", "Al", "Al", "Al", "Al", "Al", "Al"], "positions_angstrom": [[3.045, -12.734, 5.619], [1.643, -8.178, 5.619], [0.242, -3.622, 5.619], [11.15, -12.734, 5.619], [7.813, -9.521, 5.5], [-0.292, -9.521, 5.5], [-1.694, -4.965, 5.5], [9.214, -14.077, 5.5], [4.478, -8.515, 6.242], [3.077, -3.959, 6.242], [-5.029, -3.959, 6.242], [5.88, -13.071, 6.242], [0.34, -11.23, 6.922], [-1.061, -6.675, 6.922], [-2.463, -2.119, 6.922], [8.446, -11.23, 6.922], [2.721, -10.358, 6.799], [1.32, -5.803, 6.799], [-0.082, -1.247, 6.799], [4.123, -14.914, 6.799], [4.559, -6.047, 7.307], [-3.546, -6.047, 7.307], [7.362, -15.158, 7.307], [5.961, -10.603, 7.307], [1.707, -13.167, 8.021], [0.306, -8.611, 8.021], [-1.096, -4.055, 8.021], [9.813, -13.167, 8.021], [2.788, -7.872, 7.916], [1.387, -3.316, 7.916], [5.591, -16.984, 7.916], [4.19, -12.428, 7.916], [5.867, -8.169, 8.404], [-2.238, -8.169, 8.404], [-3.64, -3.614, 8.404], [7.269, -12.725, 8.404], [2.72, -5.336, 9.058], [-5.385, -5.336, 9.058], [5.523, -14.448, 9.058], [4.122, -9.892, 9.058], [1.695, -10.609, 9.158], [0.293, -6.053, 9.158], [-1.108, -1.497, 9.158], [3.096, -15.164, 9.158], [-0.751, -10.197, 9.733], [-2.153, -5.642, 9.733], [8.756, -14.753, 9.733], [7.354, -10.197, 9.733], [3.107, -12.818, 10.234], [1.706, -8.262, 10.234], [0.304, -3.706, 10.234], [11.213, -12.818, 10.234], [4.174, -7.443, 10.262], [-3.931, -7.443, 10.262], [6.977, -16.555, 10.262], [5.576, -11.999, 10.262], [0.633, -12.276, 10.845], [-0.768, -7.713, 10.852], [-2.172, -3.163, 10.864], [8.726, -12.273, 10.857], [3.085, -10.276, 11.434], [1.692, -5.715, 11.431], [0.29, -1.153, 11.456], [4.48, -14.827, 11.445], [4.188, -4.982, 11.431], [-3.915, -4.999, 11.476], [6.985, -14.107, 11.452], [5.588, -9.553, 11.438], [0.6, -9.778, 11.979], [-0.806, -5.224, 11.976], [10.092, -14.337, 11.991], [8.687, -9.78, 11.995], [5.545, -6.946, 12.494], [-2.578, -6.953, 12.549], [8.325, -16.081, 12.542], [6.913, -11.509, 12.546], [3.083, -7.717, 12.58], [1.693, -3.137, 12.608], [5.87, -16.827, 12.602], [4.455, -12.276, 12.616], [2.024, -11.805, 13.286], [0.656, -7.285, 13.261], [-0.763, -2.733, 13.255], [10.111, -11.849, 13.257], [3.138, -5.305, 13.71], [-4.957, -5.308, 13.846], [5.888, -14.412, 13.734], [4.478, -9.876, 13.701], [6.919, -9.046, 13.765], [-1.17, -9.072, 13.733], [-2.555, -4.517, 13.77], [8.328, -13.656, 13.782], [1.998, -9.306, 14.363], [0.663, -4.786, 14.298], [11.549, -13.918, 14.366], [3.358, -13.889, 14.394], [4.531, -7.36, 14.738], [-3.539, -7.431, 14.89], [7.273, -16.46, 14.816], [5.867, -11.931, 14.832], [0.187, -11.064, 14.925], [-1.13, -6.527, 14.809], [-2.581, -2.038, 14.911], [8.279, -11.181, 14.914], [3.407, -11.359, 15.413], [2.128, -6.787, 15.315], [0.654, -2.396, 15.326], [4.796, -15.94, 15.307], [2.955, -17.812, 16.31], [0.065, -16.015, 17.326], [0.4, -18.724, 16.342], [-0.698, -21.954, 16.982], [-2.827, -12.4, 17.256], [-1.207, -14.083, 16.138], [-2.133, -17.763, 16.849], [2.979, -15.316, 16.998], [-4.872, -9.146, 16.88], [-5.722, -12.371, 17.18], [-5.09, -14.971, 16.958], [1.446, -13.116, 16.444], [-7.659, -6.14, 17.036], [-7.608, -8.981, 16.566], [-8.502, -11.68, 17.149], [-2.154, -9.79, 16.55], [-10.168, -8.101, 16.888], [-4.428, -6.312, 17.248], [4.008, -17.936, 19.012], [1.531, -14.657, 19.137], [1.29, -17.708, 18.895], [0.56, -20.329, 18.953], [-0.911, -11.378, 19.034], [-1.312, -14.122, 18.959], [-1.832, -16.893, 19.264], [-2.166, -19.697, 19.08], [-3.315, -8.104, 19.127], [-3.893, -10.782, 19.027], [-4.235, -13.684, 19.167], [-4.7, -16.488, 19.077], [-5.551, -4.881, 19.209], [-6.147, -7.663, 18.984], [-6.666, -10.395, 18.96], [-7.279, -13.284, 19.025], [-8.976, -7.082, 19.144], [-9.389, -9.818, 19.047], [2.206, -19.115, 21.072], [-0.157, -15.825, 21.072], [-0.652, -18.609, 21.072], [-1.146, -21.393, 21.072], [-2.52, -12.534, 21.072], [-3.015, -15.319, 21.072], [-3.509, -18.103, 21.072], [2.7, -16.331, 21.072], [-4.883, -9.244, 21.072], [-5.378, -12.028, 21.072], [-5.872, -14.812, 21.072], [0.337, -13.041, 21.072], [-7.247, -5.954, 21.072], [-7.741, -8.738, 21.072], [-8.235, -11.522, 21.072], [-2.026, -9.75, 21.072], [-10.598, -8.232, 21.072], [-4.389, -6.46, 21.072], [3.882, -17.976, 23.067], [1.519, -14.686, 23.067], [1.024, -17.47, 23.067], [0.53, -20.254, 23.067], [-0.844, -11.395, 23.067], [-1.339, -14.18, 23.067], [-1.833, -16.964, 23.067], [-2.327, -19.748, 23.067], [-3.208, -8.105, 23.067], [-3.702, -10.889, 23.067], [-4.196, -13.673, 23.067], [-4.69, -16.458, 23.067], [-5.571, -4.815, 23.067], [-6.065, -7.599, 23.067], [-6.559, -10.383, 23.067], [-7.054, -13.167, 23.067], [-8.922, -7.093, 23.067], [-9.417, -9.877, 23.067]]}, "structure_relaxed_by_DFT": {"cell_angstrom": [[-6.704, -4.556, 0.0], [12.31, -13.668, 0.0], [0.0, 0.0, 28.567]], "elements": ["Si", "Si", "Si", "Si", "Si", "Si", "Si", "Si", "Si", "Si", "Si", "Si", "Si", "Si", "Si", "Si", "Ta", "Ta", "Ta", "Ta", "Ta", "Ta", "Ta", "Ta", "Ta", "Ta", "Ta", "Ta", "Si", "Si", "Si", "Si", "Si", "Si", "Si", "Si", "Si", "Si", "Si", "Si", "Si", "Si", "Si", "Si", "Si", "Si", "Si", "Si", "Si", "Si", "Si", "Si", "Ta", "Ta", "Ta", "Ta", "Ta", "Ta", "Ta", "Ta", "Ta", "Ta", "Ta", "Ta", "Si", "Si", "Si", "Si", "Si", "Si", "Si", "Si", "Si", "Si", "Si", "Si", "Si", "Si", "Si", "Si", "Si", "Si", "Si", "Si", "Si", "Si", "Si", "Si", "Ta", "Ta", "Ta", "Ta", "Ta", "Ta", "Ta", "Ta", "Ta", "Ta", "Ta", "Ta", "Si", "Si", "Si", "Si", "Si", "Si", "Si", "Si", "Al", "Al", "Al", "Al", "Al", "Al", "Al", "Al", "Al", "Al", "Al", "Al", "Al", "Al", "Al", "Al", "Al", "Al", "Al", "Al", "Al", "Al", "Al", "Al", "Al", "Al", "Al", "Al", "Al", "Al", "Al", "Al", "Al", "Al", "Al", "Al", "Al", "Al", "Al", "Al", "Al", "Al", "Al", "Al", "Al", "Al", "Al", "Al", "Al", "Al", "Al", "Al", "Al", "Al", "Al", "Al", "Al", "Al", "Al", "Al", "Al", "Al", "Al", "Al", "Al", "Al", "Al", "Al", "Al", "Al", "Al", "Al"], "positions_angstrom": [[3.045, -12.734, 5.619], [1.643, -8.178, 5.619], [0.242, -3.622, 5.619], [11.15, -12.734, 5.619], [7.813, -9.521, 5.5], [-0.292, -9.521, 5.5], [-1.694, -4.965, 5.5], [9.214, -14.077, 5.5], [4.478, -8.515, 6.242], [3.077, -3.959, 6.242], [-5.029, -3.959, 6.242], [5.88, -13.071, 6.242], [0.34, -11.23, 6.922], [-1.061, -6.675, 6.922], [-2.463, -2.119, 6.922], [8.446, -11.23, 6.922], [2.721, -10.358, 6.799], [1.32, -5.803, 6.799], [-0.082, -1.247, 6.799], [4.123, -14.914, 6.799], [4.559, -6.047, 7.307], [-3.546, -6.047, 7.307], [7.362, -15.158, 7.307], [5.961, -10.603, 7.307], [1.707, -13.167, 8.021], [0.306, -8.611, 8.021], [-1.096, -4.055, 8.021], [9.813, -13.167, 8.021], [2.788, -7.872, 7.916], [1.387, -3.316, 7.916], [5.591, -16.984, 7.916], [4.19, -12.428, 7.916], [5.867, -8.169, 8.404], [-2.238, -8.169, 8.404], [-3.64, -3.614, 8.404], [7.269, -12.725, 8.404], [2.72, -5.336, 9.058], [-5.385, -5.336, 9.058], [5.523, -14.448, 9.058], [4.122, -9.892, 9.058], [1.695, -10.609, 9.158], [0.293, -6.053, 9.158], [-1.108, -1.497, 9.158], [3.096, -15.164, 9.158], [-0.751, -10.197, 9.733], [-2.153, -5.642, 9.733], [8.756, -14.753, 9.733], [7.354, -10.197, 9.733], [3.107, -12.818, 10.234], [1.706, -8.262, 10.234], [0.304, -3.706, 10.234], [11.213, -12.818, 10.234], [4.174, -7.443, 10.262], [-3.931, -7.443, 10.262], [6.977, -16.555, 10.262], [5.576, -11.999, 10.262], [0.64, -12.267, 10.859], [-0.76, -7.706, 10.864], [-2.168, -3.159, 10.871], [8.733, -12.27, 10.861], [3.096, -10.272, 11.46], [1.704, -5.71, 11.46], [0.298, -1.163, 11.478], [4.49, -14.837, 11.465], [4.206, -4.979, 11.454], [-3.906, -4.99, 11.495], [6.997, -14.105, 11.475], [5.602, -9.546, 11.462], [0.604, -9.764, 11.973], [-0.805, -5.216, 11.979], [10.097, -14.338, 11.992], [8.692, -9.773, 11.982], [5.557, -6.912, 12.508], [-2.558, -6.931, 12.556], [8.341, -16.059, 12.544], [6.922, -11.491, 12.551], [3.108, -7.723, 12.603], [1.721, -3.144, 12.619], [5.884, -16.855, 12.608], [4.472, -12.291, 12.617], [2.038, -11.788, 13.324], [0.683, -7.276, 13.31], [-0.758, -2.73, 13.302], [10.12, -11.853, 13.282], [3.174, -5.316, 13.726], [-4.948, -5.344, 13.845], [5.904, -14.428, 13.766], [4.504, -9.886, 13.743], [6.954, -9.037, 13.785], [-1.126, -9.048, 13.758], [-2.54, -4.507, 13.798], [8.356, -13.659, 13.828], [2.042, -9.282, 14.405], [0.702, -4.773, 14.324], [11.572, -13.912, 14.391], [3.384, -13.896, 14.381], [4.566, -7.365, 14.761], [-3.506, -7.458, 14.881], [7.305, -16.508, 14.806], [5.89, -11.964, 14.841], [0.231, -11.059, 14.947], [-1.118, -6.507, 14.852], [-2.564, -2.036, 14.961], [8.29, -11.183, 14.929], [3.426, -11.373, 15.424], [2.146, -6.76, 15.354], [0.685, -2.392, 15.362], [4.803, -15.95, 15.308], [2.957, -17.819, 16.354], [0.104, -16.049, 17.317], [0.424, -18.814, 16.452], [-0.734, -21.856, 17.037], [-2.924, -12.549, 17.21], [-1.112, -14.09, 16.169], [-2.124, -17.792, 16.874], [2.996, -15.305, 16.98], [-4.835, -9.184, 16.948], [-5.829, -12.532, 17.006], [-5.052, -15.043, 16.957], [1.49, -13.103, 16.436], [-7.593, -6.095, 17.053], [-7.58, -8.944, 16.643], [-8.492, -11.702, 17.153], [-2.096, -9.879, 16.704], [-10.18, -8.114, 16.932], [-4.406, -6.344, 17.262], [3.974, -17.959, 19.022], [1.545, -14.672, 19.124], [1.182, -17.645, 19.024], [0.59, -20.326, 18.969], [-0.907, -11.418, 18.981], [-1.338, -14.169, 18.997], [-1.786, -16.935, 19.252], [-2.172, -19.732, 19.08], [-3.285, -8.145, 19.13], [-3.811, -10.857, 19.039], [-4.292, -13.686, 19.153], [-4.674, -16.509, 19.086], [-5.544, -4.876, 19.189], [-6.105, -7.671, 19.015], [-6.596, -10.449, 18.965], [-7.23, -13.307, 19.034], [-8.94, -7.099, 19.117], [-9.362, -9.854, 19.049], [2.215, -19.136, 21.032], [-0.149, -15.846, 21.032], [-0.643, -18.63, 21.032], [-1.137, -21.414, 21.032], [-2.512, -12.556, 21.032], [-3.006, -15.34, 21.032], [-3.5, -18.124, 21.032], [2.709, -16.352, 21.032], [-4.875, -9.265, 21.032], [-5.369, -12.05, 21.032], [-5.864, -14.834, 21.032], [0.346, -13.062, 21.032], [-7.238, -5.975, 21.032], [-7.732, -8.759, 21.032], [-8.227, -11.543, 21.032], [-2.017, -9.772, 21.032], [-10.59, -8.253, 21.032], [-4.38, -6.481, 21.032], [3.891, -17.997, 23.026], [1.527, -14.707, 23.026], [1.033, -17.491, 23.026], [0.539, -20.275, 23.026], [-0.836, -11.417, 23.026], [-1.33, -14.201, 23.026], [-1.824, -16.985, 23.026], [-2.319, -19.769, 23.026], [-3.199, -8.126, 23.026], [-3.693, -10.91, 23.026], [-4.188, -13.695, 23.026], [-4.682, -16.479, 23.026], [-5.562, -4.836, 23.026], [-6.056, -7.62, 23.026], [-6.551, -10.404, 23.026], [-7.045, -13.188, 23.026], [-8.914, -7.114, 23.026], [-9.408, -9.898, 23.026]]}, "work_of_adhesion_is_capped": "The calculated work to part is larger than the metal's own work of cohesion, so the work of adhesion is the latter. The work to part is the interface's, and a margin of under about 0.1 J/m² doesn't settle which would break first.", "notes_on_the_results": {"warnings": ["The first layer's atoms have moved sideways against one another by 0.8 Å in rms, so that layer has turned or rearranged under the rest of the film, and the results are for that structure. In PET-MAD this placing takes 2.37 J/m² to part, against a median of 2.32 for all 16.", "Relaxed from where they part, the two sides would give 2.71 J/m². The work to part is less, since a side lies lower when it's relaxed as it was first made."]}, "run_times": ["search of a film's placings with PET-MAD (180 atoms): 312 s on 16 vCPUs (AMD EPYC).", "r²SCAN+rVV10 relaxation of a slab, 5 runs (72 to 180 atoms): 66 to 491 s each on 16 vCPUs (AMD EPYC, Intel Xeon)."]}